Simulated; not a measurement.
{"formula": "CaMgAgIn", "space_group": "F-43m", "property": "orbital make-up of the electronic states", "method": {"name": "r²SCAN, with Löwdin's projections of the states", "program": "our DFT code", "known_error": "In our tests on 61 crystals, our DFT code and VASP agreed within 0.05 eV on a centre and 1 point on a share nine times in ten, but another choice of orbitals often changes a share by 10 to 60% of itself, and typically moves a centre by 0.1 eV, or by 0.3 for an early metal's d and 0.7 for a metal's p."}, "notes": ["Our DFT code projects the states on free atoms' orbitals, made orthogonal by Löwdin's method, and our own script averages over energy, so counts and shares are approximate.", "A shell's centre is the mean energy of the middle 80% of its filled states, over all its element's atoms, and its marks are the means around their 10% and 90% points. Its count includes its share of the bonds, so a formally empty shell has one too.", "Energies are from the Fermi level, and states are counted down to −12 eV, or −17 for In 5s and In 5p. A shell may have gaps between its marks, so its centre is a mean and needn't be a level. Weight in a distant band can pull a mark far out, and the centre too.", "Densities of states are of both spins, and are converged to about 5%, except beside narrow peaks and in dips. Those at the Fermi level are averaged over about 0.1 eV, so beside a steep edge they take in its tail.", "The rest of the states lies in shells that aren't named, such as most elements' outer s, or in no orbital, as between the atoms. Most metals' empty p shells aren't projected on, so their neighbours' counts and shares take in part of that weight.", "The empty d shell of Ca is projected on for the shares, and not for the counts.", "The d shell of Ca is wide enough to take in part of the neighbours' states, so its weight at the Fermi level can be too high.", "These states are calculated without spin–orbit coupling, which would split In 5p."], "structure": {"cell": {"a": 7.176}, "sites": [["Ca", "4a", 0, 0, 0], ["Mg", "4b", 0.5, 0.5, 0.5], ["Ag", "4c", 0.25, 0.25, 0.25], ["In", "4d", 0.75, 0.75, 0.75]], "relaxed_in": "r²SCAN", "starting_structure": "a calculated one from the Alexandria database"}, "values": {"filled_shells": {"Ag 4d": {"electrons_per_atom": 9.9, "centre_eV": -4.82, "lower_mark_eV": -5.1, "upper_mark_eV": -4.4}, "In 5s": {"electrons_per_atom": 1.6, "centre_eV": -5.43, "lower_mark_eV": -6.9, "upper_mark_eV": -2.3}, "In 5p": {"electrons_per_atom": 3.4, "centre_eV": -1.75, "lower_mark_eV": -4.3, "upper_mark_eV": -0.3}}, "states_at_the_fermi_level_per_eV_per_atom": 0.48, "mean_states_per_eV_per_atom_in_ranges_from_the_fermi_level": {"−1.5 to 0 eV": 0.47, "−0.3 to 0 eV": 0.5, "0 to 0.3 eV": 0.38, "0 to 1.5 eV": 0.31}, "shares_at_the_fermi_level_percent": {"In 5p": 44, "Ca 3d": 32, "Ag 4d": 4, "In 5s": 1, "the rest": 19}, "states_at_the_fermi_level_per_eV_per_atom_of_its_element": {"Ca 3d": 0.62, "Ag 4d": 0.068, "In 5s": 0.025, "In 5p": 0.85}}, "ground_state": {"method": "r²SCAN", "program": "our DFT code", "energy_above_hull_meV_per_atom": 88, "magnetic_order": "none"}, "notes_on_the_results": {"notes": ["Within 1.5 eV of the Fermi level the density of states, per eV and atom and averaged over about 0.1 eV, is highest (0.50) at −0.30 eV. It stays above half of that from −2.98 to +0.38 eV, which reaches beyond those 1.5 eV. Within 1.5 eV of the Fermi level it is lowest (0.20) at the upper end of that range."]}, "run_times": {"this_property": ["Our DFT code, r²SCAN single point with density of states, 2 runs (4 atoms, 9×9×9 k-mesh, 16×16×16 k-mesh for the density of states): 17 s each on 4 vCPUs (AMD EPYC).", "Of these, the runs added for the analysis of the shells (methods run: r²SCAN) used 68 vCPU-seconds.", "Of these, the runs added for the analysis of the Fermi level (methods run: r²SCAN) used 68 vCPU-seconds.", "A calculation may also rest on runs that weren't added for it."]}}